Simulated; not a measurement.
{"formula": "CsNb4Cl11", "space_group": "Pmma", "property": "relaxed structure and formation energy", "method": {"name": "r²SCAN", "program": "dft", "known_error": "On oxides and halides in our tests, it missed measured formation enthalpies by 0.07 eV per atom and volumes by 1% on average. Its competing phases and elements may have used any of our builds. Put on one zero, their energies agreed within 0.13 meV per atom in nine of ten, but about one magnetic run in fifty ended in another state."}, "notes": ["A learned potential took the relaxation's first steps, and DFT finished it. No distortion of lower symmetry was looked for, except any that an order of spins or orbitals brings, so the crystal may be unstable against one.", "The hull is built from a list of measured and predicted phases of these elements, in the same method. Most of those were relaxed by a learned potential and then loosely by DFT, which in a few left the potential's cell as it was.", "In our tests the cohesive energies of 22 transition metals missed by 0.4 eV per atom on average, and a compound carries its elements' errors in proportion.", "A label such as Nb1 counts that element's sites, in the structure's order.", "The formation energy is relative to bcc Cs, bcc Nb and Cl₂ molecules.", "Our list of phases has no other structure of this formula, so none was compared."], "caution": "Some of these results are doubtful; see the notes after them.", "values": {"formation_energy_eV_per_atom": -1.682, "energy_above_hull_meV_per_atom": 0, "cohesive_energy_eV_per_atom": 4.22, "band_gap_eV": 0.65, "gap_is_direct": false, "least_direct_gap_eV": 0.66, "density_g_per_cm3": 3.79, "volume_Å3_per_atom": 24.5, "magnetic_order": "none", "dimensions_of_bonding": 3, "is_polar": false, "nearest_neighbours_Å": {"Nb–Cl": 2.42, "Cs–Cl": 3.59}, "neighbours": {"Cs": "12 Cl at 3.59 to 4.13 Å [distorted CsCl₁₂ anticuboctahedron; 4 more Cl at 4.77 Å]", "Nb1": "6 Cl (4 at 2.50 and 2 at 2.59 Å) and 3 Nb (2 at 2.85 and 1 at 2.97 Å) [NbCl₆ octahedron, angles 78 to 107°]", "Nb2": "6 Cl at 2.42 to 2.63 Å and 2 Nb at 2.85 Å [NbCl₆ octahedron, angles 78 to 111°]", "Cl1": "2 Nb at 2.63 Å (85° apart) and 2 Cs at 3.59 Å", "Cl2": "2 Nb at 2.59 Å (102° apart) and 1 Cs at 3.62 Å", "Cl3": "3 Nb (1 at 2.44 and 2 at 2.50 Å)", "Cl4": "2 Nb at 2.57 Å (87° apart) and 2 Cs at 3.74 and 4.13 Å", "Cl5": "2 Nb at 2.42 and 2.50 Å (71° apart) and 1 Cs at 3.60 Å"}, "lowest_mixture_of_other_formulas": [{"formula": "Nb3Cl8", "space_group": "P-3m1", "share_of_atoms": 0.458, "formation_energy_eV_per_atom": -1.587, "structure_is_from": "the Materials Project"}, {"formula": "Cs2Nb3Cl9", "space_group": "C2/m", "share_of_atoms": 0.438, "formation_energy_eV_per_atom": -1.799, "structure_is_by_analogy": true}, {"formula": "Nb3Cl7", "space_group": "Cmce", "share_of_atoms": 0.104, "formation_energy_eV_per_atom": -1.545, "structure_is_from": "the Materials Project"}], "energy_above_that_mixture_meV_per_atom": -6}, "measured": ["Measured at an unlisted temperature: a = 16.190 Å, b = 6.910 Å and c = 6.670 Å (Broll et al., Zeitschrift für anorganische und allgemeine Chemie 367, 1, 1969; COD 1534320). The relaxed volume is 5.1% larger. In the measured cell, the relaxed fractional coordinates put every atom within 0.08 Å of its measured place.", "Measured: volume 23.32 Å³/atom (diffraction)."], "structure": {"cell": {"a": 16.232, "b": 6.977, "c": 6.922}, "sites": [["Cs", "2e", 0.25, 0, 0.4806], ["Nb", "4g", 0, 0.2874, 0], ["Nb", "4j", 0.1406, 0.5, 0.8798], ["Cl", "2f", 0.25, 0.5, 0.6001], ["Cl", "4i", 0.0831, 0, 0.133], ["Cl", "4j", 0.0862, 0.5, 0.2084], ["Cl", "4k", 0.25, 0.2678, 0.0124], ["Cl", "8l", 0.0774, 0.2493, 0.6898]], "relaxed_in": "r²SCAN", "before_relaxation": {"source": "a measured one from the Crystallography Open Database", "space_group": "Pmma", "cell": {"a": 16.19, "b": 6.91, "c": 6.67}, "sites": [["Cs", "2e", 0.25, 0, 0.4838], ["Nb", "4g", 0, 0.286, 0], ["Nb", "4j", 0.1411, 0.5, 0.8781], ["Cl", "2f", 0.25, 0.5, 0.5896], ["Cl", "4i", 0.0832, 0, 0.1423], ["Cl", "4j", 0.086, 0.5, 0.2191], ["Cl", "4k", 0.25, 0.2671, 0.0172], ["Cl", "8l", 0.076, 0.2501, 0.6813]]}}, "notes_on_the_results": {"notes": ["With a gap as narrow as this crystal's, r²SCAN can put the wrong valley lowest, as it does in Ge.", "Its volume ends 5% larger than in the measured structure from which it began, which is beyond the usual error.", "Through its 6 Cl, Nb1 shares edges with 4 Nb. Through its 6 Cl, Nb2 shares a face with 1 Nb, and edges with 2 Nb. That count leaves out Cs.", "The relaxed crystal is itself among the listed phases, one from the Materials Project, and the Materials Project or the COD lists a sample in its space group.", "No lower state came from starting with parallel or opposed spins.", "The band gap is indirect, from Γ to the zone-boundary point k = (0, 0, 0.5). The least direct gap lies at the zone-boundary point k = (0, 0, 0.5). Here k is in the reciprocal axes of the conventional cell.", "At its size, the gap in r²SCAN is typically 20 to 40% too narrow, by our tests, and can be under half the real one."]}, "run_times": {"relaxation_and_ground_state": ["The learned potential PET-MAD, first guess at the structure, which DFT may not use (32 atoms): 9 s on 4 vCPUs (AMD EPYC).", "r²SCAN single point, 4 runs (32 atoms): from 15 s (18 k-points, spin-polarised) to 23 s (18 k-points, spin-polarised, light settings) on 16 vCPUs (AMD EPYC), summing to 75 s.", "r²SCAN single point (32 atoms, 18 k-points, light settings): 20 s on 4 vCPUs (AMD EPYC).", "r²SCAN relaxation (32 atoms, 36 k-points, 7 steps): 26 s on 16 vCPUs (AMD EPYC).", "r²SCAN single point with band energies, 3 runs (32 atoms, 32 k-points): from 20 s (bands at 15 k-points) to 32 s (bands at 71 k-points) on 16 vCPUs (AMD EPYC), summing to 76 s.", "Together these used 49 vCPU-minutes."]}}